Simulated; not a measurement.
{"molecule": "TiCpF", "what": "The cross section and rate for the ionisation of (cyclopentadienyl)fluorotitanium by electrons, with its polarisability, in the gas", "formula": "C5H5FTi", "ligands": {"Cp": "cyclopentadienyl"}, "about": "Each species is calculated as one molecule in vacuum, in its lowest form found. Molecules are chosen to fill series, and some have never been made.", "series": ["The ions of MCpF, in the gas", "The ions of TiFX, in the gas", "The ions of TiCpX, in the gas", "The ions of TiCp₂₋ₙFₙ, in the gas", "The ions of TiCpFₙ, in the gas"], "method": {"structure": "The lowest form found of the neutral, a triplet, from starts that the learned potential OrbMol-v2 proposed. It was relaxed in ωB97X-D3(BJ), in PySCF.", "cross_section": "The binary-encounter-Bethe (BEB) model of Kim and Rudd (Phys. Rev. A 50, 3954), a formula with no fitted constant, on the binding and kinetic energies of Hartree–Fock orbitals from PySCF 2.15.1. Those are in def2-TZVP. The level with the largest share (90%) of the orbital that ωB97X-D3(BJ)'s ion lacks is moved to ωB97M-V's vertical ionisation energy, as is any that lies above that, and the others keep Hartree–Fock's energies, which are often too deep. The rates depend strongly on those levels, so they're rougher than the peak. It's the total over all the ions that a collision gives, but leaves out excitation followed by autoionisation. Orbitals of like energies are listed together. Atoms beyond Ne have that basis uncontracted, and SBKJC core potentials, after Huo and Kim (Chem. Phys. Lett. 319, 576). Ionisation from those cores is left out.", "on_G₀W₀'s_levels": "The same sum, on ωB97X-D3(BJ)'s orbitals in that basis, with their binding energies from PySCF's G₀W₀ (density-fitted, by analytic continuation), and with no level moved. Each estimates a band of the photoelectron spectrum, without spin–orbit coupling, though beyond about 20 eV a real band often breaks up into satellites. Levels that DFT puts deeper than 40 eV only keep DFT's energies, and are marked so. A level's make-up is Löwdin's, in the free atoms' orbitals. Each spin has levels of its own, which only roughly stand for the ion's multiplets.", "dipole_and_polarisability": "ωB97M-V without its VV10 term, in PySCF, with all electrons in x2c-TZVPPall and diffuse functions. The polarisability is the electronic part alone, from the dipole in small static fields."}, "checks_against_measurements": ["On 1 measured peak cross section of a transition metal's compound, BEB on Hartree–Fock's levels is off by 0.30 Å² (2.0%), but that is too few to judge. BEB on G₀W₀'s levels is off by 9.7%.", "The rates, and the cross sections away from the peak, aren't checked.", "On 23 measured first photoelectron bands of transition metals' compounds (mostly closed shells), G₀W₀ is off by a mean of 0.25 eV (2.6%) and at most 0.7 eV, which passes the limit of 5% that was set beforehand. Their deeper levels aren't checked.", "On 16 measured polarisabilities (of hydrides, halides, three metallocenes and OsO4), ωB97M-V is off by a mean of 0.31 Å³ (3.6%), which passes the limit of 6% that was set beforehand, as do its trends. It had no case like this one, so this counts as unchecked."], "vertical_ionisation_energy_eV": {"ωB97M-V": 6.55, "PBE0-D3(BJ)": 6.56, "r²SCAN-D4": 6.55, "B2GP-PLYP-D3(BJ)": 6.54, "CCSD(T)": 6.61}, "Hartree–Fock_orbitals_[binding_eV,kinetic_eV,electrons]": [[8.3, 72.5, 1, "moved to the ionisation energy"], [9.4, 30.5, 4], [11.1, 100.4, 1], [14.7, 36.5, 6], [15.1, 76.2, 4], [15.4, 37.6, 4], [16.1, 74.4, 2], [19.7, 26.3, 2], [20.5, 35.7, 4], [26.6, 41.4, 4], [32.3, 39.1, 2], [39.5, 106.4, 2], [46.8, 64.9, 3], [50.6, 64.9, 3], [77.1, 36.8, 1], [80.2, 36.8, 1], [305.9, 435.9, 10], [712.7, 1013.4, 2]], "BEB_cross_section_Å²": {"8 eV": 0.141, "10 eV": 0.507, "12 eV": 1.33, "15 eV": 2.49, "20 eV": 5.31, "30 eV": 9.71, "50 eV": 13.6, "70 eV": 14.6, "100 eV": 14.5, "200 eV": 12.0, "500 eV": 7.24, "1000 eV": 4.45}, "its_peak": {"eV": 81, "Å²": 14.7}, "BEB_rate_coefficient_for_Maxwellian_electrons_m³_per_s": {"kT = 2 eV": {"value": 7.3e-16, "with_the_methods'_highest_and_lowest_ionisation_energies": [7.2e-16, 7.3e-16]}, "kT = 3 eV": {"value": 4.2e-15, "with_the_methods'_highest_and_lowest_ionisation_energies": [4.1e-15, 4.2e-15]}, "kT = 5 eV": {"value": 2.2e-14, "with_the_methods'_highest_and_lowest_ionisation_energies": [2.2e-14, 2.2e-14]}, "kT = 10 eV": {"value": 1e-13, "with_the_methods'_highest_and_lowest_ionisation_energies": [1e-13, 1e-13]}}, "on_G₀W₀'s_levels": {"G₀W₀_levels_[binding_eV,kinetic_eV,electrons,make-up]": [[6.6, 69.2, 1, "62% Ti 3d, 30% Ti 4s"], [7.8, 97.7, 1, "92% Ti 3d"], [9.5, 34.1, 4, "89% C 2p"], [13.3, 78.7, 6, "86% F 2p"], [13.6, 37.4, 4, "78% C 2p"], [14.1, 36.4, 4, "72% C 2p"], [14.2, 35.7, 2, "70% C 2p, 27% H 1s"], [18.0, 26.7, 2, "56% C 2p, 29% H 1s"], [18.4, 36.6, 4, "48% C 2p, 25% C 2s"], [22.9, 42.3, 4, "54% C 2s, 29% C 2p"], [27.4, 39.9, 2, "63% C 2s, 24% C 2p"], [34.0, 108.1, 2, "90% F 2s"], [42.1, 64.3, 3, "97% Ti 3p", "DFT's"], [43.8, 64.6, 3, "98% Ti 3p", "DFT's"], [67.3, 36.5, 1, "98% Ti 3s", "DFT's"], [68.9, 36.7, 1, "98% Ti 3s", "DFT's"], [280.0, 435.4, 10, "99% C 1s", "DFT's"], [671.6, 1012.9, 2, "100% F 1s", "DFT's"]], "BEB_cross_section_Å²": {"8 eV": 0.157, "10 eV": 0.619, "12 eV": 1.49, "15 eV": 3.11, "20 eV": 6.5, "30 eV": 11.5, "50 eV": 15.7, "70 eV": 16.8, "100 eV": 16.6, "200 eV": 13.5, "500 eV": 8.13, "1000 eV": 4.98}, "its_peak": {"eV": 78, "Å²": 16.8}, "BEB_rate_coefficient_for_Maxwellian_electrons_m³_per_s": {"kT = 2 eV": 8.6e-16, "kT = 3 eV": 5e-15, "kT = 5 eV": 2.6e-14, "kT = 10 eV": 1.2e-13}, "agreement": "Its first level, at 6.57 eV, is within 1% of ωB97M-V's vertical ionisation energy. Its peak is 14% above that on Hartree–Fock's levels, and its rate at kT = 3 eV is 19% above theirs."}, "in_ωB97M-V": {"dipole_moment_D": 2.62, "mean_polarisability_Å³": 12.9}, "atoms_in_ωB97X-D3(BJ)_Å": "Ti 0.000 0.000 0.000; C -0.627 -0.244 2.230; C -1.651 0.481 1.566; C -2.249 -0.382 0.615; C -1.598 -1.633 0.697; C -0.596 -1.552 1.688; H 0.008 0.129 3.021; H -1.937 1.505 1.760; H -3.062 -0.129 -0.051; H -1.816 -2.500 0.088; H 0.074 -2.347 1.983; F 1.237 0.716 -1.172", "run_times": ["ωB97X-D3(BJ) relaxations of a neutral species, with its vibrations, and its single points in four functionals and with spin–orbit coupling, and its ions at that structure, its Hartree–Fock orbitals and its dipole in small fields, in PySCF (12 atoms): 3,027 s on 8 vCPUs (AMD EPYC).", "ωB97X-D3(BJ) single points of a neutral and its cation, with the neutral's Hartree–Fock orbitals and G0W0 levels, in PySCF (12 atoms): 339 s on 4 vCPUs (AMD EPYC)."]}